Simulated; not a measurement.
{"property": "formation energy and charge levels of a defect in a 2D semiconductor or insulator", "host": "monolayer InSe (GaSe type)", "formula": "InSe", "defect": "an interstitial of Cr inside the layer", "symbol": "Cr_i", "series": ["Interstitials in monolayer InSe, with what is put in changing", "Monolayers with Cr as an interstitial, with the host changing"], "method": "Plane-wave PAW DFT in our DFT code, on a free-standing monolayer that repeats only in its plane, with no symmetry and no vibrations. r²SCAN+rVV10 made 121 rough relaxations in a cell of 36 sites at one k-point, from different sites, remade bonds, random moves and net spins, and from the lowest neutral shapes among 120 relaxations in a learned potential. The search had no starts from the learned potential PET-MAD. In 3,051 other cases its starts gave a neutral form over 0.1 eV (4% of a typical gap) below the other first starts' in 1.0%, and such a form of another defect in 2.4%. That test covered only neutral states. r²SCAN+rVV10 relaxed the lowest few at each charge in the main cell of 144 sites at Γ, and HSE06, which has no dispersion here, relaxed the lowest few of those, and each charge's shape at the next. r²SCAN+rVV10 also tried HSE06's lowest. rev-vdW-DF2 relaxed only r²SCAN+rVV10's lowest, or failing that HSE06's. Each of these three functionals has its own lattice, which is held. Forces were brought under 0.025 eV/Å. The charges from −2 to +2 were tried. The screened hybrid is a single point on HSE06's structure. It is r²SCAN with a share of exact exchange that follows the sheet's calculated screening, from 14% at short range to 100% at long range. Spin–orbit coupling is only in the values that name it, which are single points with any moment along the normal. Each listed charge's lowest state in the main cell was tested by our DFT code's search for lower electronic states. A charged cell is corrected to a lone defect by our own form of the dielectric-slab correction (after Komsa and others, Phys. Rev. X 4, 031044), with r²SCAN+rVV10's static polarisabilities and the far atoms' potentials.", "lab_check_and_known_error": "This kind missed its lab check for levels, sites and ionisation energies, and passed it for the type of doping. The levels were measured by tunnelling in Mo and W dichalcogenides on substrates, while these sheets are free, and are themselves uncertain by 0.1 to 0.35 eV. With spin–orbit shifts added, HSE06's one-electron levels missed 21 measured depths by 0.30 eV on average (14% of the gap, against a mark of 10%), mostly by being shallower, and ordered 87% of clearly different pairs rightly. Its charge transition levels missed 12 by 0.29 eV (15%), the screened hybrid's by 0.27 (14%), and both ordered only 55% rightly. HSE06 had the measured type of doping in 24 of 26 cases, and the site, shape or spin in 10 of 14, some of them measured on thicker crystals, and two hosts' ionisation energies missed by 3% on average. Before doubtful measurements were set aside those were 25 of 29, 10 of 15 and, for three hosts, 6%. No formation energy was checked against a measurement. In r²SCAN+rVV10, and mostly in Mo and W dichalcogenides, a cell about twice as large moved formation energies and levels by 0.02 eV on average (under 1% of the mean energy or gap), though a shallow carrier's can move by 0.2. In that functional VASP repeated 49 formation energies to 0.02 eV on average (0.7% of their mean size), and 99 levels to under 0.01 eV (0.3% of the gap). In 59 cases from across this kind, a search with three times the starts found an HSE06 state that was over 0.1 eV lower (4% of a typical gap) at 10 of 195 charges, by up to 0.85 eV, though at none in a Mo or W dichalcogenide.", "definitions": "A defect counts as named while its guests stay near their sites and no other atom leaves its own by most of a bond. Other defects of the same atoms, such as swaps, weren't searched in full. Charge transition levels are thermodynamic, between the lowest shapes and spins found at each charge, and include the weakly screened energy of charging a sheet in vacuum. Of the band gaps, only the screened hybrid's and G₀W₀'s have that energy too, so a level just beyond another method's edge (a negative depth) can be inside a free sheet's gap. The screened hybrid's depths can be a few tenths of an eV too large, as its gap is mostly wider than G₀W₀'s and lacks spin–orbit coupling. A substrate or a dielectric would narrow the gap, and make donors and acceptors shallower. A carrier spreads over the cell if its mean weight on the outer half of the atoms is over 60% of that on all. A charge that is only such a carrier isn't counted, and a method that doesn't hold a charge has no value for its levels. A defect that is positive at mid-gap acts as a donor, and one that is negative as an acceptor, while a neutral one may still be a deep trap. There two charges are given where a level lies within 0.1 eV, and a neutral defect's spread carrier counts as given up. The screening length is 2π times the in-plane polarisability. One-electron levels are Kohn–Sham eigenvalues above that method's valence band, aligned by the far atoms with no charge correction. They're among the ten bands on either side of the last filled one, less those that spread over the cell. Without spin or spin–orbit coupling each holds two electrons. HSE06's solid reservoirs have r²SCAN+rVV10's cells, which are scaled to its own minimum unless they hold layers, chains or molecules. In a limit that is rich in one of the host's elements, the monolayer sets the other's, and no further compound is considered. A method in which the monolayer is unstable against its elements has no such limits. Heights count from the bent sheet, and nearest atoms are in Å from the defect's middle, with z along the normal. Moments are Hirshfeld's. A small v is a vacancy.", "notes": ["The functionals differ over magnetic metals, and HSE06 suits them least, so formation energies from metallic Cr are less sure, though the levels don't rest on that. In HSE06, r²SCAN+rVV10 and rev-vdW-DF2 that metal has 3.2, 2.4 and 0.7 μB, and a cohesion of 2.8, 3.7 and 4.3 eV an atom.", "In HSE06 and r²SCAN+rVV10 neutral Cr_i is metastable, since the same atoms are lower as another defect, which is described at the end. No barrier between them was calculated, and no other neutral value is of that form.", "Cr_i(0) ended with another shape in rev-vdW-DF2 than it started with.", "At the charge -1, HSE06 didn't hold a further electron at the defect, though a run held it with the same atoms as another defect.", "At the charge -2 the atoms ended in HSE06 as another defect than when neutral, or didn't settle, so the levels and the stable charges leave it out.", "In the screened hybrid the charge +2 is stable over less than 0.15 eV, which is within the method's error."], "host_values": {"lattice_constants_Å": {"HSE06": [4.039], "r²SCAN+rVV10": [4.007], "rev-vdW-DF2": [4.049]}, "bonds_in_HSE06_Å": {"In–Se": [2.65], "In–In": [2.8]}, "band_gap_eV": {"HSE06": 2.27, "screened hybrid": 3.18, "r²SCAN+rVV10": 2.07, "rev-vdW-DF2": 1.46, "r²SCAN+rVV10 with spin–orbit coupling": 2.05, "G₀W₀ from r²SCAN, on HSE06's structure": 3.02}, "valence_band_from_the_vacuum_eV": {"HSE06": -6.43, "screened hybrid": -6.95, "r²SCAN+rVV10": -6.27, "rev-vdW-DF2": -6.16, "r²SCAN+rVV10 with spin–orbit coupling": -6.24}, "static_screening_length_in_r²SCAN+rVV10_Å": 40.1, "carriers_trapped_by_the_perfect_sheet": {"about": "In the same cells and methods, the sheet with no defect was searched for a pair of holes or of electrons that traps itself, from joined atoms and broken bonds, and in HSE06 for a single carrier, from a few distortions. A positive depth means that they are lower trapped than in the band, and a negative one that the state is metastable. No barrier to trapping was calculated, and none of this was checked against a measurement.", "states": [{"carriers": "a hole", "structure_in_HSE06": "No bond is made or broken. The largest moment is 0.09 μB, on Se.", "transition": "(+1/0)", "above_the_valence_band_eV": {"HSE06": -0.24, "screened hybrid": 0.2}}, {"carriers": "two holes", "structure_in_HSE06": "One In lies 1.09 Å outwards from a site of In, with 3 Se at 2.52 Å. One In lies 1.09 Å outwards from a site of In, with 3 Se at 2.52 Å. Those two sites are 2.80 Å apart, one above the other.", "transition": "(+2/0)", "above_the_valence_band_eV": {"HSE06": -0.41, "screened hybrid": -0.05, "r²SCAN+rVV10": -0.74}}]}, "formation_energy_eV_per_formula_unit": {"HSE06": -1.29, "r²SCAN+rVV10": -1.2, "rev-vdW-DF2": -0.89}}, "formation_energy_when_neutral_eV": {"caution": "Some of these results are doubtful; see the notes after them.", "from bcc Cr": {"HSE06": 1.82, "r²SCAN+rVV10": 2.16, "rev-vdW-DF2": 2.42}, "notes_on_the_results": {"caution": ["In rev-vdW-DF2 a carrier spreads over the cell, unlike in HSE06. At the charge 0 the same atoms were 0.7 eV lower as another defect, in HSE06, which isn't counted."]}}, "energy_released_as_the_free_neutral_atom_joins_the_sheet_eV": {"HSE06": 0.99, "r²SCAN+rVV10": 1.59, "rev-vdW-DF2": 1.91}, "charge_with_the_Fermi_level_at_mid_gap": {"HSE06": "+1", "screened hybrid": "+1", "r²SCAN+rVV10": "+1", "rev-vdW-DF2": "+1"}, "charges_stable_within_the_gap": {"HSE06": [1, 0], "screened hybrid": [2, 1, 0]}, "charge_transition_levels": [{"transition": "(+2/+1)", "from_the_vacuum_eV": {"HSE06": -6.52, "screened hybrid": -6.62, "r²SCAN+rVV10": -6.59, "rev-vdW-DF2": -6.56, "r²SCAN+rVV10 with spin–orbit coupling": -6.59}, "above_the_valence_band_eV": {"HSE06": -0.08, "screened hybrid": 0.33, "r²SCAN+rVV10": -0.32, "rev-vdW-DF2": -0.4, "r²SCAN+rVV10 with spin–orbit coupling": -0.35}, "below_the_conduction_band_eV": {"HSE06": 2.35, "screened hybrid": 2.85, "r²SCAN+rVV10": 2.4, "rev-vdW-DF2": 1.86, "r²SCAN+rVV10 with spin–orbit coupling": 2.39}, "notes_on_the_results": {"caution": ["In HSE06 and the screened hybrid the perfect sheet's own level for trapped holes is deeper than this one or within 0.2 eV of it, so in this step the defect holds them little better, if at all."]}}, {"transition": "(+1/0)", "caution": "Some of these results are doubtful; see the notes after them.", "from_the_vacuum_eV": {"HSE06": -4.63, "screened hybrid": -4.68, "r²SCAN+rVV10": -4.73, "rev-vdW-DF2": -5.07, "r²SCAN+rVV10 with spin–orbit coupling": -4.72}, "above_the_valence_band_eV": {"HSE06": 1.8, "screened hybrid": 2.26, "r²SCAN+rVV10": 1.54, "rev-vdW-DF2": 1.09, "r²SCAN+rVV10 with spin–orbit coupling": 1.52}, "below_the_conduction_band_eV": {"HSE06": 0.46, "screened hybrid": 0.92, "r²SCAN+rVV10": 0.53, "rev-vdW-DF2": 0.37, "r²SCAN+rVV10 with spin–orbit coupling": 0.53}, "notes_on_the_results": {"caution": ["In rev-vdW-DF2 a carrier spreads over the cell, unlike in HSE06. At the charge 0 the same atoms were 0.7 eV lower as another defect, in HSE06, which isn't counted."]}}], "agreement_of_the_methods": "HSE06, r²SCAN+rVV10 and rev-vdW-DF2 agree on the sign of the formation energy from the elements, and span 0.60 eV, or 25% of the largest. HSE06, screened hybrid, r²SCAN+rVV10 and rev-vdW-DF2 agree on its charge at mid-gap. From the vacuum, the 4 functionals' (+2/+1) levels span 0.10 eV, or 4% of HSE06's gap. From the vacuum, the 4 functionals' (+1/0) levels span 0.44 eV, or 19% of HSE06's gap.", "states": [{"charge": 2, "method": "HSE06", "net_spin_μB": 4, "structure": "One Cr lies in the sheet's middle plane, in line with a site of Se along the normal, with 2 Se at 2.51 Å and 6 In at 2.93 Å.", "largest_moments_μB": ["Cr 3.83", "Se 0.06", "Se 0.06"], "Bader_charges_e": ["Cr +0.72"], "one_electron_levels_in_the_gap_eV": {"HSE06": ["1.03: up, empty, 42% on In, 30% on Se, 28% on Cr", "1.99: down, empty, 56% on In, 25% on Se, 19% on Cr", "2.08: down, empty, 57% on Se, 42% on In"], "r²SCAN+rVV10 with spin–orbit coupling": ["0.57: empty", "1.53: empty", "1.85 (×2): empty", "1.92 (×2): empty", "2.04: empty"]}, "charge_correction_eV": 2.72, "nearest_atoms": ["Cr 0.00 0.00 0.00", "Se 0.00 0.00 -2.51", "Se 0.00 0.00 2.51", "In 0.00 -2.53 1.48", "In 0.00 -2.53 -1.48", "In -2.19 1.26 1.48", "In -2.19 1.26 -1.48", "In 2.19 1.26 1.48", "In 2.19 1.26 -1.48"]}, {"charge": 1, "method": "HSE06", "net_spin_μB": 5, "structure": "One Cr lies in the sheet's middle plane, in line with a site of Se along the normal, with 2 Se at 2.52 Å and 6 In at 2.92 Å.", "largest_moments_μB": ["Cr 4.09", "In 0.09", "In 0.09", "In 0.09", "In 0.09", "In 0.09", "In 0.09"], "Bader_charges_e": ["Cr +0.58"], "one_electron_levels_in_the_gap_eV": {"HSE06": ["0.72: up, filled, 41% on In, 32% on Se, 26% on Cr"], "r²SCAN+rVV10 with spin–orbit coupling": ["0.65: filled", "1.93: empty"]}, "charge_correction_eV": 0.69, "nearest_atoms": ["Cr 0.00 0.00 0.00", "Se 0.00 0.00 2.52", "Se 0.00 0.00 -2.52", "In 2.20 1.27 -1.44", "In -2.21 1.27 -1.44", "In 2.20 1.27 1.44", "In 0.00 -2.55 1.44", "In 0.00 -2.55 -1.44", "In -2.21 1.27 1.44"]}, {"charge": 0, "method": "HSE06", "net_spin_μB": 4, "structure": "One Cr lies 0.20 Å from the sheet's middle plane, in line with a site of Se along the normal, with 2 Se at 2.48 and 2.52 Å and 6 In at 2.71, 2.93 (×2), 3.01 (×2) and 3.23 Å.", "largest_moments_μB": ["Cr 3.94", "In 0.07", "In 0.07", "In 0.07", "In 0.07", "In -0.06", "Se 0.06"], "Bader_charges_e": ["Cr +0.58"], "one_electron_levels_in_the_gap_eV": {"HSE06": ["0.94: up, filled, 43% on In, 30% on Se, 27% on Cr", "1.57: down, filled, 51% on In, 38% on Se, 11% on Cr"], "r²SCAN+rVV10 with spin–orbit coupling": ["0.01: filled", "0.09: filled", "0.20: filled", "0.32: filled", "0.91: filled", "1.48: filled"]}, "nearest_atoms": ["Cr 0.00 0.00 -0.29", "Se -0.37 -0.21 -2.73", "Se -0.03 -0.01 2.23", "In 2.08 1.20 -1.56", "In -0.25 -2.63 -1.56", "In -2.40 1.11 -1.56", "In -2.30 1.13 1.29", "In -0.17 -2.55 1.30", "In 2.46 1.42 1.25"], "next_states_found": [{"higher_by_eV": {"HSE06": 0.05}, "net_spin_μB": 6, "structure": "One Cr lies in the sheet's middle plane, in line with a site of Se along the normal, with 2 Se at 2.51 Å and 6 In at 2.93 Å."}, {"higher_by_eV": {"HSE06": 0.07}, "net_spin_μB": 4, "structure": "One Cr lies in the sheet's middle plane, in a hollow, with 2 Se at 2.59 Å and 6 In at 2.70 (×2) and 3.13 (×4) Å."}]}], "lowest_neutral_shapes_of_the_search": [{"method": "r²SCAN+rVV10, roughly, in the small cell", "above_the_lowest_eV": 0.0, "net_spin_μB": 4, "structure": "One Cr lies 0.11 Å from the sheet's middle plane, in line with a site of Se along the normal, with 2 Se at 2.50 Å and 6 In at 2.73, 2.93 (×4) and 3.17 Å."}, {"method": "r²SCAN+rVV10, roughly, in the small cell", "above_the_lowest_eV": 0.02, "net_spin_μB": 4, "structure": "One Cr lies in the sheet's middle plane, in line with a site of Se along the normal, with 2 Se at 2.48 Å and 6 In at 2.84, 2.92 (×2), 2.95 (×2) and 3.00 Å."}, {"method": "r²SCAN+rVV10, roughly, in the small cell", "above_the_lowest_eV": 0.16, "net_spin_μB": 4, "structure": "One Cr lies in the sheet's middle plane, in a hollow, with 2 Se at 2.61 Å and 6 In at 2.66 (×2), 3.06 (×2) and 3.10 (×2) Å."}, {"method": "r²SCAN+rVV10, roughly, in the small cell", "above_the_lowest_eV": 0.17, "net_spin_μB": 4, "structure": "One Cr lies in the sheet's middle plane, in line with a site of Se along the normal, with 2 Se at 2.60 Å and 6 In at 2.69, 2.73, 2.95 (×2) and 2.99 (×2) Å."}], "the_same_neutral_atoms_as_another_defect": {"lower_by_eV": {"HSE06": 0.69, "r²SCAN+rVV10": 0.47}, "method": "HSE06", "net_spin_μB": 4, "structure": "One In lies 2.09 Å beyond the sheet's outer plane of atoms, in line with a site of In along the normal, with 3 Se at 3.13 Å and 1 Cr at 3.31 Å. One Cr lies 0.12 Å sideways from a site of In, with 3 Se at 2.56 Å and 2 In at 2.74 and 3.31 Å."}, "run_times": ["r²SCAN+rVV10 single point in our DFT code (36 atoms): 12 s on 4 vCPUs (AMD EPYC).", "r²SCAN+rVV10 rough relaxations of the search, up to eight in turn, in our DFT code, 25 runs (37 atoms): 120 to 1,608 s each on 4 vCPUs (AMD EPYC 9755).", "relaxations with a learned potential, and not DFT (37 atoms): 4 s on one shared H100.", "r²SCAN+rVV10 single point in our DFT code, 5 runs (144 to 145 atoms): 79 to 351 s each on 16 vCPUs (AMD EPYC, AMD EPYC 9755).", "r²SCAN+rVV10 relaxation in our DFT code, 10 runs (145 atoms): 422 to 988 s each on 16 vCPUs (AMD EPYC 9755).", "r²SCAN+rVV10 relaxation in our DFT code, in which at least one calculation stopped for want of memory, 5 runs (145 atoms): 541 to 1,266 s each on 16 vCPUs (AMD EPYC 9755, Intel Xeon 6975P-C).", "r²SCAN+rVV10 relaxation in our DFT code, 5 runs (145 atoms): 19 to 34 s each on one H100.", "HSE06 single point in our DFT code (144 atoms): 15 s on one H200.", "HSE06 relaxation in our DFT code, 13 runs (145 atoms): 22 to 69 s each on one H100.", "r²SCAN+rVV10 search for a lower electronic state in our DFT code, 5 runs (145 atoms): 728 to 1,178 s each on 16 vCPUs (AMD EPYC 9755, Intel Xeon 6975P-C).", "HSE06 search for a lower electronic state in our DFT code, 5 runs (145 atoms): 63 to 93 s each on one H100.", "screened hybrid single point in our DFT code (144 atoms): 53 s on one H200.", "screened hybrid single point with a search for a lower electronic state in our DFT code, 3 runs (145 atoms): 178 to 193 s each on one H100.", "rev-vdW-DF2 single point in our DFT code (144 atoms): 48 s on 16 vCPUs (AMD EPYC).", "rev-vdW-DF2 relaxation with a search for a lower electronic state in our DFT code, 3 runs (145 atoms): 596 to 1,050 s each on 16 vCPUs (AMD EPYC 9755).", "r²SCAN+rVV10 spin–orbit single point in our DFT code (144 atoms): 18 s on one H200.", "r²SCAN+rVV10 spin–orbit single point with a search for a lower electronic state in our DFT code, 3 runs (145 atoms): 57 to 64 s each on one H100."]}